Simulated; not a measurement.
{"formula": "Pb5Zr4TiO15", "space_group": "Cm", "property": "point defect", "of": {"defect": "Pb vacancy", "site": ["Pb", "2a", -0.0019, 0, 0.7963]}, "method": {"name": "r²SCAN supercell at one k-point, searched from several starting structures in PBEsol, corrected for its size, and set against HSE06's band edges", "program": "VASP 6.6.1, with our DFT code for the band edges and the permittivity, and pydefect 0.10.1 for the correction", "known_error": "This sort of defect wasn't checked systematically, but donors' levels deeper than 0.1 eV were 0.4 eV from measured ones on average, and anion vacancies' 0.6 eV, and localised holes were up to 0.8 eV too deep; formation energies were 0.5 eV off for Schottky and Frenkel pairs, nearly all in halides, and a like calculation of neutral oxygen vacancies was 0.8 eV off."}, "notes": ["At a charge of 0 or above, the vacancy's holes can bond the anions around it in many ways. So further starting structures brought those anions together, or moved one towards the empty site. The most promising new structures, if any, were also relaxed in r²SCAN, and count where it finds them clearly lower. A still lower one isn't ruled out.", "Only the nearest neighbours are listed, so longer bonds may be left out. In such a compound of Pb and Ti, HSE06's gap may be too wide as well as too narrow, and the levels' depths err with it. The edges' error also passes into the formation energies of charged states, and of those with a shallow or localised carrier.", "The remaining notes are on the crystal's structure and ground state.", "In a wide-gap oxide of Ti, V, Nb, Ta, Mo or W, the gap in r²SCAN is typically 0 to 15% below the measured edge of absorption, by our tests.", "With spin–orbit coupling a gap in r²SCAN is usually too narrow, so it needn't be nearer the real one than the gap without."], "caution": "Some of these results are doubtful; see the notes after them.", "structure": {"cell": {"a": 5.959, "b": 5.865, "c": 20.567, "beta": 90.74}, "sites": [["Pb", "2a", 0, 0, 0], ["Pb", "2a", 0.0004, 0, 0.204], ["Pb", "2a", -0.0019, 0, 0.7963], ["Pb", "2a", -0.0017, 0, 0.408], ["Pb", "2a", 0.9945, 0, 0.5936], ["Zr", "2a", 0.4425, 0, 0.704], ["Zr", "2a", 0.4457, 0, 0.315], ["Zr", "2a", 0.4443, 0, 0.9077], ["Zr", "2a", 0.4455, 0, 0.1115], ["Ti", "2a", 0.468, 0, 0.5099], ["O", "2a", 0.3956, 0, 0.6049], ["O", "2a", 0.4003, 0, 0.0126], ["O", "2a", 0.4, 0, 0.421], ["O", "2a", 0.3993, 0, 0.8088], ["O", "2a", 0.402, 0, 0.2165], ["O", "4b", 0.1554, 0.2525, 0.5147], ["O", "4b", 0.1613, 0.2368, 0.7122], ["O", "4b", 0.1637, 0.2364, 0.1196], ["O", "4b", 0.1655, 0.2375, 0.3231], ["O", "4b", 0.1624, 0.2363, 0.9157]], "relaxed_in": "r²SCAN", "starting_structure": "a calculated one from the Materials Project"}, "values": {"host_band_gap_eV": 3.99, "stable_charges": null, "transition_levels": [{"charges": "0/-1", "above_valence_band_eV": null, "below_conduction_band_eV": null}, {"charges": "-1/-2", "above_valence_band_eV": null, "below_conduction_band_eV": null}], "formation_energy_with_fermi_level_at_valence_band_top_eV": {"+1": 3.25, "0": null, "-1": null, "-2": 4.04}, "formation_energy_with_fermi_level_in_mid_gap_eV": 0.04, "growth_for_these_energies": {"favours_the_defect": "most", "chemical_potentials_from_elements_at_0_K_eV": {"Pb": -1.4}, "in_equilibrium_with": ["the phases into which the crystal would decompose, in its place", "O₂ gas at 1000 K and 1 bar", "solid PbO from the Materials Project"]}, "opposite_growth": {"chemical_potentials_from_elements_at_0_K_eV": {"Pb": 0.0}, "in_equilibrium_with": ["the phases into which the crystal would decompose, in its place", "elemental Pb"], "adds_to_formation_energy_eV": 1.4}, "unpaired_electrons": {"-1": 1, "-2": 0}}, "ground_state": {"method": "r²SCAN", "program": "our DFT code", "energy_above_hull_meV_per_atom": 34, "magnetic_order": "none"}, "notes_on_the_results": {"notes": ["Charges from +2 to −2 were calculated, in a supercell of 125 atoms whose images lie 9.3 Å apart. There, at one mean-value k-point, away from Γ, VASP relaxed 32 defect structures with PBEsol, and then, with r²SCAN, the best at each charge that the defect held. A relaxation stops, often at its first step in the second functional, once it is predicted to gain under 4 meV more in the first or 8 meV in the second, and that gain is counted. One that runs out of steps may have up to 50 meV left. The size correction (after Kumagai and Oba) uses a static permittivity of 22 to 62 by axis. Of three sites it is on the one that is lowest at a charge of −2, by 0.01 and 0.48 eV in PBEsol. Its other charges were started only there, and on another site its levels may differ. Of the five sites that Pb has, only three were calculated.", "Aligned by the mean electrostatic potential, HSE06's valence-band top lies 0.44 eV below r²SCAN's, and its conduction-band bottom 0.24 eV above r²SCAN's, whose gap is 3.31 eV with the supercell's settings. These values leave out spin–orbit coupling, which narrows the ground state's gap by 0.20 eV. Unless it is said below, a deep level stays put while those edges move, so its depth changes by that edge's shift.", "The level (0/−1) isn't given: a further hole may well be held like the one before it, but this method can't show how deeply.", "At a charge of −2, its 3 nearest O (at first 2.40 to 2.43 Å away) move about 0.25 Å outwards. At a charge of +1, with one unpaired electron and 81% of the atoms' spin on two O, one O atom nearby moves 1.4 Å, and then has 1 O at 1.37 Å. At a charge of −1 the defect has the localised hole. 71% of its orbital is on one O. The O's 2 bonds to Zr, of 1.97 to 2.15 Å, lengthen by between 0.10 and 0.16 Å.", "At a charge of 0 it or the atoms near it can rearrange, but the best such structure that was found misses being stable by 0.32 eV where it comes nearest: one O atom nearby moves 2.3 Å, and then has 1 O at 1.50 Å.", "These energies put the crystal 34 meV per atom above its competing phases of other formulas, so it is taken as level with them, which narrows the chemical potentials' range or fixes them.", "The following capture's numbers are only for information, and aren't settled, since the energy of one of its two charges isn't. At a charge of −1 the defect can capture an electron from the conduction-band bottom, which frees 3.73 eV. The atoms then move, by 5.4 amu^½ Å in mass-weighted distance, and give 1.12 eV to phonons, so the emission peaks at 2.61 eV. Of that relaxation, 0.19 eV is the correction for the cell's size, mostly for the ions' polarisation beyond it. The motion and its forces are only those within the cell. By the forces that set off that motion, the phonons' mean energy is 50 meV, and so the Huang–Rhys factor is 23. That makes the band 0.56 eV wide at half its height in the cold, and 0.64 eV at 300 K. The two states' parabolas cross 1.5 eV up, which is the classical barrier to capture without light. Any error in HSE06's gap passes into these energies.", "These further numbers aren't settled. A state at a charge of +2 isn't counted, since this method can't put a further, loosely held hole on the same footing as the trapped first one. If it is counted, then by r²SCAN's own states, at +2, +1, 0 and −2, without the trapped one, (+2/−2) lies 0.38 eV above the valence-band top.", "A hole traps itself beside it by 0.26 eV, and in the perfect crystal by perhaps 0.29 eV, so the defect hardly binds it, and the energy and levels at a charge of −1 aren't counted. Whether a charge more positive than 0 is stable isn't known, since that turns on an energy that this method can't give.", "These numbers aren't settled, and are only for information. The charges that came out stable are +1, −1 and −2. With the Fermi level at the valence-band top, the formation energy came out at 3.77 eV or less at a charge of 0 and 3.77 eV at −1. A bound isn't a run's energy, but that of the next charge with a weakly bound carrier added. A localised carrier's energy is from an orbital of the distorted cell without it, and moves with its band edge from r²SCAN to HSE06. Counted from the valence-band top, the runs put the level (+1/−1) at 0.26 eV and the level (−1/−2) at 0.26 eV.", "O₂ is taken as no richer than at 1000 K and 1 bar, and all else is at 0 K. With the Fermi level less than 1.98 eV below the conduction-band bottom its energy is below zero, so it would form until it had pushed the Fermi level back."]}, "run_times": {"this_property": ["Our DFT code, r²SCAN single point (25 atoms, 32 k-points): 38 s on 4 vCPUs (Intel Xeon Platinum 8259CL).", "Our DFT code, HSE06 single point with band energies (25 atoms, 25 k-points, bands at 4 k-points): 3.2 min on 16 vCPUs (AMD EPYC).", "Our DFT code, r²SCAN single point with band energies (25 atoms, 50 k-points, bands at 4 k-points): 32 s on 4 vCPUs (Intel Xeon 6975P-C).", "Our DFT code, r²SCAN DFPT Γ-point phonons, permittivity and Born charges with their ground state (25 atoms, 32 k-points, further k-points of its own for the field's response): 6.8 min on 4 vCPUs (Intel Xeon 6975P-C).", "pydefect, finite-size charge corrections, 38 runs: 2 to 7 s each on 4 vCPUs, summing to 2.2 min.", "Its runs, timed or not, include those on the perfect crystal, and any on an element, but not those behind its hull of competing phases."]}}